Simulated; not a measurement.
{"formula": "Ti2Ir2BiSb", "space_group": "Pm", "property": "spin–orbit splittings at the band edges", "method": {"name": "r²SCAN with spin–orbit coupling", "program": "dft", "known_error": "In our tests on 11 semiconductors with no atom heavier than tellurium, r²SCAN's split-off energies were typically 5% under the measured ones (in Carrier and Wei, arXiv:cond-mat/0403409), while its gaps are usually too narrow, and its spin splittings have had only one test against measurement (Sakano et al., arXiv:1205.3005)."}, "notes": ["The bands, and so the gap, were made self-consistent with spin–orbit coupling, with no atom moved.", "Coordinates of k are in the reciprocal axes of the conventional cell.", "The remaining notes are on the crystal's structure and ground state.", "With spin–orbit coupling a gap in r²SCAN is usually too narrow, so it needn't be nearer the real one than the gap without."], "caution": "The crystal's structure or ground state is in some doubt; see the notes after the results.", "structure": {"cell": {"a": 10.741, "b": 4.38, "c": 10.758, "beta": 109.5}, "sites": [["Ti", "1a", 0, 0, 0], ["Ti", "1a", 0.246, 0, 0.7508], ["Ti", "1a", 0.497, 0, 0.503], ["Ti", "1a", 0.7477, 0, 0.2569], ["Ti", "1b", 0.1228, 0.5, 0.3825], ["Ti", "1b", 0.3727, 0.5, 0.1272], ["Ti", "1b", 0.6209, 0.5, 0.8759], ["Ti", "1b", 0.8743, 0.5, 0.6267], ["Ir", "1a", 0.0021, 0, 0.7515], ["Ir", "1a", 0.2452, 0, 0.507], ["Ir", "1a", 0.5034, 0, 0.2582], ["Ir", "1a", 0.7473, 0, 0.0021], ["Ir", "1b", 0.1246, 0.5, 0.1211], ["Ir", "1b", 0.368, 0.5, 0.8726], ["Ir", "1b", 0.6163, 0.5, 0.6226], ["Ir", "1b", 0.8735, 0.5, 0.3851], ["Bi", "1a", 0.2482, 0, 0.2545], ["Bi", "1a", 0.4966, 0, 0.003], ["Bi", "1a", 0.7481, 0, 0.7512], ["Bi", "1b", 0.8746, 0.5, 0.1305], ["Sb", "1a", 0.9972, 0, 0.5034], ["Sb", "1b", 0.1225, 0.5, 0.8752], ["Sb", "1b", 0.3713, 0.5, 0.6272], ["Sb", "1b", 0.6229, 0.5, 0.3789]], "relaxed_in": "r²SCAN", "starting_structure": "a calculated one from the Open Quantum Materials Database"}, "values": {"r²SCAN_gap_without_the_coupling_eV": 1.04, "r²SCAN_gap_with_the_coupling_eV": 0.91, "valence_top_at": "Γ", "conduction_bottom_at": "zone-boundary point k = (0, 0.5, 0)", "valence_spin_splitting_meV": 0, "valence_spin_splitting_coefficient_α_eV_Å": "under 0.05", "conduction_spin_splitting_meV": 0, "conduction_spin_splitting_coefficient_α_eV_Å": "under 0.05"}, "ground_state": {"method": "r²SCAN", "program": "dft", "energy_above_hull_meV_per_atom": 40, "magnetic_order": "none"}, "notes_on_the_results": {"notes": ["Without the coupling, the valence edge at Γ has three levels within 21 meV. With it, the second pair of levels there lies 15 meV lower than the first, and the third 469 meV lower. The closest fit to one threefold level has a split-off energy of 461 meV. That doesn't count as a value, since without the coupling another level lies 461 meV lower, and the coupling here may be strong enough to mingle the two.", "Without the coupling, the conduction edge isn't a threefold level that lies clear of the other bands, so it gets no split-off energy.", "Spins at the valence edge: the band's two branches lie within 1 meV of each other. Near Γ they have no splitting that is linear in k, or one with a coefficient under 0.05 eV Å. The fit gives about 0.026, which is too small to be resolved here.", "Spins at the conduction edge: the band's two branches lie within 1 meV of each other. Near the zone-boundary point k = (0, 0.5, 0) they have no splitting that is linear in k, or one with a coefficient under 0.05 eV Å. The fit gives about 0.010, which is too small to be resolved here.", "The remaining notes are on the crystal's structure and ground state.", "The ground state's band edges weren't searched for again with spin–orbit coupling, so its gap with that may be too wide.", "Without spin–orbit coupling, a narrow gap in r²SCAN of a compound of Sb, Te, Hg or Tl can be too wide as well as too narrow."]}, "run_times": {"this_property": ["r²SCAN+SOC single point with band energies (24 atoms, 24 k-points, with a search for the band edges over many further k-points): 3.2 min on 16 vCPUs (AMD EPYC)."]}}